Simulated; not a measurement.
{"formula": "C19H17NaO19Zn3", "space_group": "P1", "property": "Bader charges", "method": {"name": "r²SCAN+rVV10, with Bader's analysis of the density", "program": "our DFT code", "known_error": "In our tests on over 100 crystals, our DFT code's and VASP's mean charges of an element differed by 0.01 e in the median, and by about 0.3 e at most, in perchlorates, where our DFT code's match a calculation with all the electrons."}, "notes": ["Sites are numbered by element in the order of the structure's list, and are given only where an element's atoms differ by 0.05 e or more.", "A Bader charge is not an oxidation state: in a salt it's usually smaller, and in an alloy it also counts how the atoms share the space.", "Our own script averages the atoms' charges, and gives any maximum of the density on a bond between two like atoms of a non-metal or metalloid to those atoms.", "The remaining notes are on the crystal's structure and ground state.", "The gap in r²SCAN+rVV10 is typically 20 to 30% too narrow, by our tests."], "values": {"mean_charges_e": {"Na": 0.9, "Zn": 1.42, "H": 0.42, "C": 0.62, "O": -1.27}, "charges_of_unlike_sites_e": {"Zn1": 1.4, "Zn2": 1.46, "Zn3": 1.39, "H1": 0.66, "H2": 0.65, "H3": 0.61, "H4": 0.12, "H5": 0.09, "H6": 0.13, "H7": 0.63, "H8": 0.65, "H9": 0.65, "H10": 0.62, "H11": 0.09, "H12": 0.1, "H13": 0.09, "H14": 0.12, "H15": 0.66, "H16": 0.63, "H17": 0.64, "C1": -0.03, "C2": 1.68, "C3": 0.0, "C4": -0.01, "C5": 1.72, "C6": -0.02, "C7": 0.0, "C8": -0.02, "C9": 1.7, "C10": 1.72, "C11": 1.72, "C12": 0.0, "C13": -0.02, "C14": -0.03, "C15": 0.0, "C16": 0.0, "C17": 1.68, "C18": 1.72, "C19": -0.02, "O1": -1.29, "O2": -1.24, "O3": -1.27, "O4": -1.29, "O5": -1.26, "O6": -1.27, "O7": -1.25, "O8": -1.27, "O9": -1.27, "O10": -1.23, "O11": -1.28, "O12": -1.27, "O13": -1.26, "O14": -1.25, "O15": -1.27, "O16": -1.26, "O17": -1.25, "O18": -1.28, "O19": -1.3}, "mean_basin_volumes_Å3": {"Na": 8.5, "Zn": 9.3, "H": 3.5, "C": 8.5, "O": 16.1}}, "structure": {"cell": {"a": 7.628, "b": 9.357, "c": 9.714, "alpha": 61.25, "beta": 70.83, "gamma": 79.39}, "sites": [["Na", "1a", -0.0013, -0.0005, 0.0017], ["Zn", "1a", 0.2435, 0.3096, 0.8542], ["Zn", "1a", 0.4752, 0.5108, 0.4943], ["Zn", "1a", 0.7289, 0.7114, 0.1339], ["H", "1a", 0.0384, 0.6478, 0.1925], ["H", "1a", 0.0797, 0.6605, 0.0126], ["H", "1a", 0.1432, 0.4992, 0.4191], ["H", "1a", 0.1686, 0.781, 0.4266], ["H", "1a", 0.2392, 0.885, 0.7882], ["H", "1a", 0.2873, 0.2662, 0.3008], ["H", "1a", 0.3587, 0.5321, 0.0046], ["H", "1a", 0.3456, 0.7843, 0.2094], ["H", "1a", 0.3991, 0.6228, 0.1881], ["H", "1a", 0.5399, 0.6048, -0.0192], ["H", "1a", 0.6134, 0.2864, 0.9163], ["H", "1a", 0.6912, 0.7455, 0.6782], ["H", "1a", 0.7147, 0.1432, 0.2042], ["H", "1a", 0.7905, 0.2269, 0.5778], ["H", "1a", 0.9048, 0.3366, 1.0098], ["H", "1a", 0.9316, 0.52, 0.4793], ["H", "1a", 0.9102, 0.3383, 0.8423], ["C", "1a", 0.1972, 0.8673, 0.4602], ["C", "1a", 0.2051, 0.6372, 0.7298], ["C", "1a", 0.2047, 0.8143, 0.6189], ["C", "1a", 0.23, 0.0288, 0.3451], ["C", "1a", 0.2401, 0.0785, 0.1718], ["C", "1a", 0.2304, 0.9261, 0.6657], ["C", "1a", 0.2537, 0.0901, 0.5526], ["C", "1a", 0.2589, 0.1407, 0.3912], ["C", "1a", 0.2804, 0.2084, 0.6047], ["C", "1a", 0.6497, 0.3477, 0.7816], ["C", "1a", 0.6676, 0.8198, 0.3793], ["C", "1a", 0.7038, 0.9323, 0.4346], ["C", "1a", 0.7093, 0.8741, 0.5949], ["C", "1a", 0.7255, 0.0975, 0.3269], ["C", "1a", 0.7426, 0.9801, 0.6459], ["C", "1a", 0.7515, 0.2047, 0.3794], ["C", "1a", 0.7623, 0.3817, 0.266], ["C", "1a", 0.7549, 0.9207, 0.8156], ["C", "1a", 0.7638, 0.1454, 0.5378], ["O", "1a", 0.0168, 0.7143, 0.0825], ["O", "1a", 0.0384, 0.5682, 0.3853], ["O", "1a", 0.1961, 0.5827, 0.8772], ["O", "1a", 0.2216, 0.9732, 0.1328], ["O", "1a", 0.2217, 0.5404, 0.6664], ["O", "1a", 0.2442, 0.1616, 0.7561], ["O", "1a", 0.2686, 0.2283, 0.073], ["O", "1a", 0.3367, 0.3488, 0.4934], ["O", "1a", 0.4216, 0.6818, 0.2426], ["O", "1a", 0.4398, 0.533, 0.0632], ["O", "1a", 0.5218, 0.3534, 0.7212], ["O", "1a", 0.588, 0.6897, 0.4881], ["O", "1a", 0.7137, 0.4828, 0.3287], ["O", "1a", 0.7038, 0.7739, 0.9184], ["O", "1a", 0.7185, 0.8639, 0.2267], ["O", "1a", 0.806, 0.4045, 0.7012], ["O", "1a", 0.8157, 0.4337, 0.1158], ["O", "1a", 0.8126, 0.0111, 0.8507], ["O", "1a", 0.9606, 0.2807, 0.9394]], "relaxed_in": "r²SCAN+rVV10", "starting_structure": "a measured one from the Crystallography Open Database"}, "ground_state": {"method": "r²SCAN+rVV10", "program": "our DFT code", "energy_above_hull_meV_per_atom": 118, "magnetic_order": "none"}, "notes_on_the_results": {"notes": ["The basins leave out 2% of the cell, where the density is under 0.001 electrons per bohr³."]}, "run_times": {"this_property": ["Our DFT code, r²SCAN+rVV10 single point with Bader charges (59 atoms, 80 k-points): 72 s on 16 vCPUs (AMD EPYC)."]}}